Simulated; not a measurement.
{"formula": "Mg2SeS", "space_group": "P3m1", "property": "surface energy and band edges", "of": {"face": "(2 0 -2 1)", "terminations": ["Mg, with Se at 1.05 Å beneath it as cut", "Mg, with S at 0.64 Å beneath it as cut"]}, "method": {"name": "r²SCAN on a slab", "program": "dft"}, "notes": ["The cut isn't flat, but goes round some atoms.", "The cut breaks 5.3 Mg–Se (2.54 to 2.58 Å) and 3.5 Mg–S (2.48 Å) bonds per nm², for the two new faces together.", "The slab's two sides differ, so its energy and stress are their means, and any pair of numbers is in the order of the terminations.", "The slab is bare and stoichiometric. A learned potential (PET-OMat) chose its cut.", "The remaining notes are on the crystal's structure and ground state.", "The gap in r²SCAN is typically 20 to 30% too narrow, by our tests."], "caution": "Some of these results are doubtful; see the notes after them.", "structure": {"cell": {"a": 4.123, "c": 6.64}, "sites": [["Mg", "1a", 0, 0, 0], ["Mg", "1b", "1/3", "2/3", 0.4769], ["Se", "1a", 0, 0, 0.6111], ["S", "1b", "1/3", "2/3", 0.1073]], "relaxed_in": "r²SCAN", "starting_structure": "a calculated one from the Open Quantum Materials Database", "slab": {"atoms": 40, "thickness_A": 17.2, "surface_cell": {"a": 4.12, "b": 13.9, "gamma": 81.5}}}, "values": {"mean_surface_energy_J_per_m2": null, "ionisation_energy_eV": null, "electron_affinity_eV": null}, "ground_state": {"method": "r²SCAN", "program": "dft", "energy_above_hull_meV_per_atom": 21, "magnetic_order": "none"}, "notes_on_the_results": {"notes": ["As cut, the slab has an electric field inside, from a polar cut or from charge that passes between its sides, and it wasn't relaxed. Another termination of this face needn't have one. Such a field tilts a slab's levels, and makes its energy depend on its thickness. So its figures are unreliable, and none is given as a value."], "on_the_method": {"known_error": "None applies, since it gives no value."}}, "run_times": {"this_property": ["The learned potential PET-OMat, first guess at the structure, which DFT may not use (4 atoms): 13 s on 4 vCPUs (AMD EPYC).", "The learned potential PET-OMat, screening and relaxations of candidate slabs, 4 runs (at most 128 atoms): from 37 s (1 face) to 3.4 min (12 faces) on 16 vCPUs (AMD EPYC), summing to 6.2 min.", "r²SCAN relaxation in a fixed cell, 4 runs (cell with vacuum): from 14 s (16 atoms, 12 k-points, 4 steps) to 30 s (40 atoms, 9 k-points, 4 steps) on 16 vCPUs (AMD EPYC), summing to 79 s.", "r²SCAN single point, 14 runs: from 7 s (4 atoms, 144 k-points) to 76 s (4 atoms, 2,058 k-points) on 4 vCPUs (AMD EPYC), summing to 8.2 min.", "r²SCAN single point, 5 runs (cell with vacuum): from 23 s (40 atoms, 12 k-points) to 2.2 min (40 atoms, 56 k-points) on 16 vCPUs (AMD EPYC), summing to 5.8 min.", "r²SCAN single point with band energies, 2 runs (cell with vacuum): 28 s (24 atoms, 20 k-points, bands at 26 k-points) and 50 s (40 atoms, 12 k-points, bands at 20 k-points) on 16 vCPUs (AMD EPYC).", "r²SCAN single point with band energies, 2 runs (4 atoms, bands at 1 k-point): 5 s (75 k-points) and 6 s (100 k-points) on 4 vCPUs (AMD EPYC).", "HSE06 single point with band energies (4 atoms, 75 k-points, bands at 1 k-point): 9 s on 16 vCPUs (AMD EPYC).", "HSE06 single point, 2 runs (cell with vacuum): 17 s (16 atoms, 6 k-points) and 29 s (28 atoms, 4 k-points) on 16 vCPUs (AMD EPYC).", "Together these used 4.7 vCPU-hours.", "These runs were for 5 cuts of its faces together."]}}